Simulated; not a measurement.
{"formula": "Sc2GeTe4", "space_group": "C2/m", "property": "point defect", "of": {"defect": "Ga on Ge's site"}, "method": {"name": "DD-RSH-CAM supercell at one k-point, with the atoms held where r²SCAN+rVV10 left them after a search in PBEsol, and corrected for its size", "program": "VASP 6.6.1, with our DFT code for the band gap and the permittivities, and pydefect 0.10.1 for the correction", "known_error": "Seventeen donors' levels were 0.19 eV from measured ones on average, but the six deeper than 0.1 eV were 0.4 off and the worst 1.7."}, "notes": ["Charges from +1 to −1 were calculated, in a supercell of 56 atoms whose images lie 11.0 Å apart. There, at one mean-value k-point, away from Γ, VASP relaxed eight defect structures with PBEsol, and then, with r²SCAN+rVV10, the best at each charge that the defect held. A relaxation stops, often at its first step in the second functional, once it is predicted to gain under 4 meV more in the first or 8 meV in the second, and that gain is counted. One that runs out of steps may have up to 50 meV left. The size correction (after Kumagai and Oba) uses a static permittivity of 24 to 72 by axis.", "Only the nearest neighbours are listed, so longer bonds may be left out.", "The remaining notes are on the crystal's structure and ground state.", "With spin–orbit coupling a gap in r²SCAN+rVV10 is usually too narrow, so it needn't be nearer the real one than the gap without."], "caution": "Some of these results are doubtful; see the notes after them.", "structure": {"cell": {"a": 15.418, "b": 4.139, "c": 7.21, "beta": 116.27}, "sites": [["Sc", "4i", 0.2596, 0, 0.2782], ["Ge", "2a", 0, 0, 0], ["Te", "4i", 0.1211, 0, 0.4554], ["Te", "4i", 0.3653, 0, 0.0242]], "relaxed_in": "r²SCAN+rVV10", "starting_structure": "a calculated one from the Alexandria database"}, "values": {"host_band_gap_eV": 0.76, "stable_charges": [0, -1], "transition_levels": [{"charges": "0/-1", "above_valence_band_eV": null, "below_conduction_band_eV": null}]}, "ground_state": {"method": "r²SCAN+rVV10", "program": "our DFT code", "energy_above_hull_meV_per_atom": 52, "magnetic_order": "none"}, "notes_on_the_results": {"notes": ["VASP then ran DD-RSH-CAM on two of the defect's structures and on the perfect cell, with the atoms held. Those are the states that were stable in r²SCAN or might become so, and the hybrid hasn't tested any other charge. The valence-band top is the perfect cell's highest level, moved by r²SCAN's step from its k-point to the true top, and the gap of 0.8 eV is DD-RSH-CAM's by our DFT code. These values leave out spin–orbit coupling, which narrows the ground state's gap by 0.12 eV. DD-RSH-CAM's share of exact exchange falls from 100% at short range to 7% at long range, which is the inverse of the crystal's electronic permittivity, and is half way between at 0.4 Å.", "A carrier is widely spread in the hybrid. In so small a cell its exchange with itself and the size correction then make its level too deep, so that isn't settled. In our tests such acceptors came out 0.15 to 0.35 eV deeper than measured.", "As the Fermi level rises through the gap, the defect's charge goes from 0 to −1. (0/−1) isn't settled, and came out 0.37 eV above the valence-band top and 0.39 eV below the conduction-band bottom. No positive state was found to be stable in the gap.", "Counting from the valence-band top, the study from r²SCAN+rVV10's energies, in HSE06's gap of 0.8 eV, has (0/−1) at 0.18 eV. That puts (0/−1) 0.62 eV below HSE06's conduction-band bottom.", "At a charge of −1, it has 6 Te at 3.03 Å and 2 Sc at 3.54 Å, where Ge had 6 Te at 2.99 Å and 2 Sc at 3.60 Å. At a charge of 0, with one unpaired electron, it has 6 Te at 2.99 Å and 2 Sc at 3.59 Å, where Ge had 6 Te at 2.99 Å and 2 Sc at 3.60 Å.", "At a charge of 0 a carrier has a wide orbital, which in so small a cell gains up to 0.11 eV too much by exchange with itself, so it may be bound that much less.", "The remaining notes are on the crystal's structure and ground state.", "In r²SCAN+rVV10, a gap as narrow as this crystal's is often half the real one, or less."]}, "run_times": {"this_property": ["Our DFT code, r²SCAN DFPT permittivity and Born charges with their ground state (7 atoms, 135 k-points, 525-point k-mesh for the density and further k-points of its own for the field's response): 71 s on 16 vCPUs (AMD EPYC).", "Our DFT code, RPA@r²SCAN dielectric matrix at one q-point with its ground state (7 atoms, 4 k-points, 861 empty bands, 150 eV screening cutoff): 20 s on 16 vCPUs (AMD EPYC).", "Our DFT code, DD-RSH-CAM single point (7 atoms, 80 k-points): 97 s on 16 vCPUs (AMD EPYC).", "Our DFT code, DD-RSH-CAM's screened stand-in single point with band energies (7 atoms, 80 k-points, bands at 5 k-points): 2.9 min on 16 vCPUs (AMD EPYC).", "Our DFT code, r²SCAN single point, 2 runs (7 atoms): 8 s (48 k-points) and 14 s (200 k-points) on 4 vCPUs.", "Our DFT code, r²SCAN single point with band energies, 3 runs (7 atoms, 135 k-points): from 15 s (bands at 205 k-points) to 39 s (bands at 52 k-points) on 4 vCPUs, summing to 74 s.", "Our DFT code, HSE06 single point with band energies (7 atoms, 80 k-points, bands at 5 k-points): 1.9 min on 16 vCPUs (AMD EPYC).", "Our DFT code, r²SCAN single point with band energies (7 atoms, 108 k-points, bands at 4 k-points): 11 s on 4 vCPUs (AMD EPYC).", "Our DFT code, r²SCAN DFPT Γ-point phonons, permittivity and Born charges with their ground state (7 atoms, 135 k-points, 525-point k-mesh for the density and further k-points of its own for the field's response): 1.7 min on 16 vCPUs (Intel Xeon).", "pydefect, finite-size charge corrections, 9 runs: 2 s each on 4 vCPUs, summing to 18 s.", "Its runs, timed or not, include those on the perfect crystal, and the semilocal search for the defect's structures."]}}